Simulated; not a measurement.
{"formula": "Mn3Al10", "space_group": "P6_3/mmc", "property": "shifts of the vibrations at Γ with pressure", "method": {"name": "harmonic modes at Γ, from force constants by displacements in r²SCAN, in cells with 2% less and more volume, with the shape and atoms relaxed, in the same magnetic order", "program": "The DFT code, with our own scripts for the modes and their slopes", "known_error": "In our only test on a metal, Sb, the slope was nearly twice the measured one, while in 14 insulators without moments, half of 62 measured slopes, all under 10 cm⁻¹ per GPa, were met within 0.4."}, "notes": ["A Grüneisen parameter is −d ln ν/d ln V, and a slope is that times the frequency over the bulk modulus, both at zero pressure and 0 K.", "In our tests, two codes' Grüneisen parameters differed by up to 0.15 for lines above 170 cm⁻¹, and mostly by up to 0.4 for those from 90 to 150, and none under 90 was compared. For a line near 90 cm⁻¹ that pressure softens fast, they were −5.9 and −4.4.", "The k-points can move a metal's low modes far: in our tests a denser mesh raised one by half in one metal, and made a large imaginary one real in another.", "The remaining notes are on the crystal's structure and ground state.", "r²SCAN can give a metal moments that are too large, or that the real one lacks, and can choose the wrong order."], "caution": "Some of these results are doubtful; see the notes after them.", "structure": {"cell": {"a": 7.517, "c": 7.864}, "sites": [["Mn", "6h", 0.1173, 0.2346, 0.25], ["Al", "2a", 0, 0, 0], ["Al", "6h", 0.4574, 0.9148, 0.25], ["Al", "12k", 0.2041, 0.4082, 0.5632]], "relaxed_in": "r²SCAN", "starting_structure": "a calculated one from the Materials Project"}, "values": {"highest_mode_slope_cm-1_per_GPa": 6.4, "highest_mode_gruneisen_parameter": 1.5, "least_gruneisen_parameter_of_modes_from_50_cm-1": 1.25, "modes": [{"frequency_cm-1": 142, "symmetry": "E2g", "allowed_in": "Raman", "gruneisen_parameter": 1.6, "slope_cm-1_per_GPa": 2.3, "kinetic_energy_and_motion": "Mn 54%, Al 46%"}, {"frequency_cm-1": 150, "symmetry": "E2u", "allowed_in": "neither Raman nor infrared", "gruneisen_parameter": 2.0, "slope_cm-1_per_GPa": 3.0, "kinetic_energy_and_motion": "Al 98%"}, {"frequency_cm-1": 157, "symmetry": "E1g", "allowed_in": "Raman", "gruneisen_parameter": 1.6, "slope_cm-1_per_GPa": 2.5, "kinetic_energy_and_motion": "Al 100%"}, {"frequency_cm-1": 166, "symmetry": "A2u", "allowed_in": "infrared", "gruneisen_parameter": 2.0, "slope_cm-1_per_GPa": 3.2, "kinetic_energy_and_motion": "Al 57%, Mn 43%"}, {"frequency_cm-1": 173, "symmetry": "B1u", "allowed_in": "neither Raman nor infrared", "gruneisen_parameter": 1.31, "slope_cm-1_per_GPa": 2.2, "kinetic_energy_and_motion": "Mn 85%"}, {"frequency_cm-1": 178, "symmetry": "E2u", "allowed_in": "neither Raman nor infrared", "gruneisen_parameter": 1.59, "slope_cm-1_per_GPa": 2.8, "kinetic_energy_and_motion": "Al 96%"}, {"frequency_cm-1": 184, "symmetry": "A2g", "allowed_in": "neither Raman nor infrared", "gruneisen_parameter": 1.46, "slope_cm-1_per_GPa": 2.6, "kinetic_energy_and_motion": "Mn 53%, Al 47%"}, {"frequency_cm-1": 188, "symmetry": "B1g", "allowed_in": "neither Raman nor infrared", "gruneisen_parameter": 1.61, "slope_cm-1_per_GPa": 3.0, "kinetic_energy_and_motion": "Al 100%"}, {"frequency_cm-1": 189, "symmetry": "E1u", "allowed_in": "infrared", "gruneisen_parameter": 1.59, "slope_cm-1_per_GPa": 3.0, "kinetic_energy_and_motion": "Al 93%"}, {"frequency_cm-1": 192, "symmetry": "A2g", "allowed_in": "neither Raman nor infrared", "gruneisen_parameter": 1.56, "slope_cm-1_per_GPa": 3.0, "kinetic_energy_and_motion": "Al 64%, Mn 36%"}, {"frequency_cm-1": 193, "symmetry": "E1g", "allowed_in": "Raman", "gruneisen_parameter": 1.47, "slope_cm-1_per_GPa": 2.8, "kinetic_energy_and_motion": "Al 78%, Mn 22%"}, {"frequency_cm-1": 193, "symmetry": "B2g", "allowed_in": "neither Raman nor infrared", "gruneisen_parameter": 1.77, "slope_cm-1_per_GPa": 3.4, "kinetic_energy_and_motion": "Al 100%"}, {"frequency_cm-1": 202, "symmetry": "E2g", "allowed_in": "Raman", "gruneisen_parameter": 1.5, "slope_cm-1_per_GPa": 3.0, "kinetic_energy_and_motion": "Al 69%, Mn 31%"}, {"frequency_cm-1": 205, "symmetry": "E1u", "allowed_in": "infrared", "gruneisen_parameter": 1.63, "slope_cm-1_per_GPa": 3.3, "kinetic_energy_and_motion": "Mn 67%, Al 33%"}, {"frequency_cm-1": 212, "symmetry": "E2u", "allowed_in": "neither Raman nor infrared", "gruneisen_parameter": 2.1, "slope_cm-1_per_GPa": 4.4, "kinetic_energy_and_motion": "Al 97%"}, {"frequency_cm-1": 220, "symmetry": "E2g", "allowed_in": "Raman", "gruneisen_parameter": 1.35, "slope_cm-1_per_GPa": 3.0, "kinetic_energy_and_motion": "Al 64%, Mn 36%"}, {"frequency_cm-1": 225, "symmetry": "A1g", "allowed_in": "Raman", "gruneisen_parameter": 1.9, "slope_cm-1_per_GPa": 4.2, "kinetic_energy_and_motion": "Al 100%"}, {"frequency_cm-1": 227, "symmetry": "B1g", "allowed_in": "neither Raman nor infrared", "gruneisen_parameter": 2.12, "slope_cm-1_per_GPa": 4.8, "kinetic_energy_and_motion": "Al 100%"}, {"frequency_cm-1": 228, "symmetry": "E1g", "allowed_in": "Raman", "gruneisen_parameter": 1.48, "slope_cm-1_per_GPa": 3.4, "kinetic_energy_and_motion": "Al 97%"}, {"frequency_cm-1": 229, "symmetry": "B2u", "allowed_in": "neither Raman nor infrared", "gruneisen_parameter": 1.57, "slope_cm-1_per_GPa": 3.5, "kinetic_energy_and_motion": "Al 71%, Mn 29%"}, {"frequency_cm-1": 238, "symmetry": "E2g", "allowed_in": "Raman", "gruneisen_parameter": 1.92, "slope_cm-1_per_GPa": 4.5, "kinetic_energy_and_motion": "Al 76%, Mn 24%"}, {"frequency_cm-1": 239, "symmetry": "E1u", "allowed_in": "infrared", "gruneisen_parameter": 1.55, "slope_cm-1_per_GPa": 3.7, "kinetic_energy_and_motion": "Al 64%, Mn 36%"}, {"frequency_cm-1": 241, "symmetry": "E2u", "allowed_in": "neither Raman nor infrared", "gruneisen_parameter": 1.33, "slope_cm-1_per_GPa": 3.2, "kinetic_energy_and_motion": "Mn 65%, Al 35%"}, {"frequency_cm-1": 243, "symmetry": "E1g", "allowed_in": "Raman", "gruneisen_parameter": 1.67, "slope_cm-1_per_GPa": 4.0, "kinetic_energy_and_motion": "Mn 73%, Al 27%"}, {"frequency_cm-1": 251, "symmetry": "E1u", "allowed_in": "infrared", "gruneisen_parameter": 1.87, "slope_cm-1_per_GPa": 4.7, "kinetic_energy_and_motion": "Al 73%, Mn 27%"}, {"frequency_cm-1": 256, "symmetry": "B1g", "allowed_in": "neither Raman nor infrared", "gruneisen_parameter": 1.33, "slope_cm-1_per_GPa": 3.4, "kinetic_energy_and_motion": "Mn 87%"}, {"frequency_cm-1": 257, "symmetry": "B2u", "allowed_in": "neither Raman nor infrared", "gruneisen_parameter": 1.29, "slope_cm-1_per_GPa": 3.3, "kinetic_energy_and_motion": "Al 51%, Mn 49%"}, {"frequency_cm-1": 258, "symmetry": "E2u", "allowed_in": "neither Raman nor infrared", "gruneisen_parameter": 1.69, "slope_cm-1_per_GPa": 4.3, "kinetic_energy_and_motion": "Al 88%"}, {"frequency_cm-1": 261, "symmetry": "A2u", "allowed_in": "infrared", "gruneisen_parameter": 1.81, "slope_cm-1_per_GPa": 4.7, "kinetic_energy_and_motion": "Al 96%"}, {"frequency_cm-1": 264, "symmetry": "B1u", "allowed_in": "neither Raman nor infrared", "gruneisen_parameter": 1.52, "slope_cm-1_per_GPa": 4.0, "kinetic_energy_and_motion": "Al 96%"}, {"frequency_cm-1": 269, "symmetry": "B2u", "allowed_in": "neither Raman nor infrared", "gruneisen_parameter": 1.7, "slope_cm-1_per_GPa": 4.5, "kinetic_energy_and_motion": "Al 100%"}, {"frequency_cm-1": 271, "symmetry": "E2g", "allowed_in": "Raman", "gruneisen_parameter": 1.83, "slope_cm-1_per_GPa": 4.9, "kinetic_energy_and_motion": "Al 62%, Mn 38%"}, {"frequency_cm-1": 278, "symmetry": "A1u", "allowed_in": "neither Raman nor infrared", "gruneisen_parameter": 1.54, "slope_cm-1_per_GPa": 4.2, "kinetic_energy_and_motion": "Al 100%"}, {"frequency_cm-1": 281, "symmetry": "E1u", "allowed_in": "infrared", "gruneisen_parameter": 1.98, "slope_cm-1_per_GPa": 5.5, "kinetic_energy_and_motion": "Al 94%"}, {"frequency_cm-1": 284, "symmetry": "A1g", "allowed_in": "Raman", "gruneisen_parameter": 1.69, "slope_cm-1_per_GPa": 4.8, "kinetic_energy_and_motion": "Al 98%"}, {"frequency_cm-1": 287, "symmetry": "A2u", "allowed_in": "infrared", "gruneisen_parameter": 1.98, "slope_cm-1_per_GPa": 5.6, "kinetic_energy_and_motion": "Al 100%"}, {"frequency_cm-1": 287, "symmetry": "E1g", "allowed_in": "Raman", "gruneisen_parameter": 1.86, "slope_cm-1_per_GPa": 5.3, "kinetic_energy_and_motion": "Al 98%"}, {"frequency_cm-1": 291, "symmetry": "E2g", "allowed_in": "Raman", "gruneisen_parameter": 1.61, "slope_cm-1_per_GPa": 4.6, "kinetic_energy_and_motion": "Al 98%"}, {"frequency_cm-1": 295, "symmetry": "B1g", "allowed_in": "neither Raman nor infrared", "gruneisen_parameter": 1.81, "slope_cm-1_per_GPa": 5.3, "kinetic_energy_and_motion": "Al 87%"}, {"frequency_cm-1": 303, "symmetry": "A1g", "allowed_in": "Raman", "gruneisen_parameter": 1.25, "slope_cm-1_per_GPa": 3.7, "kinetic_energy_and_motion": "Mn 91%"}, {"frequency_cm-1": 304, "symmetry": "B2u", "allowed_in": "neither Raman nor infrared", "gruneisen_parameter": 1.79, "slope_cm-1_per_GPa": 5.4, "kinetic_energy_and_motion": "Al 97%"}, {"frequency_cm-1": 323, "symmetry": "A1g", "allowed_in": "Raman", "gruneisen_parameter": 1.92, "slope_cm-1_per_GPa": 6.1, "kinetic_energy_and_motion": "Al 93%"}, {"frequency_cm-1": 351, "symmetry": "E1u", "allowed_in": "infrared", "gruneisen_parameter": 1.38, "slope_cm-1_per_GPa": 4.8, "kinetic_energy_and_motion": "Al 98%"}, {"frequency_cm-1": 359, "symmetry": "E2u", "allowed_in": "neither Raman nor infrared", "gruneisen_parameter": 1.35, "slope_cm-1_per_GPa": 4.8, "kinetic_energy_and_motion": "Al 86%"}, {"frequency_cm-1": 383, "symmetry": "A2g", "allowed_in": "neither Raman nor infrared", "gruneisen_parameter": 1.3, "slope_cm-1_per_GPa": 4.9, "kinetic_energy_and_motion": "Al 89%"}, {"frequency_cm-1": 389, "symmetry": "B1u", "allowed_in": "neither Raman nor infrared", "gruneisen_parameter": 1.39, "slope_cm-1_per_GPa": 5.4, "kinetic_energy_and_motion": "Al 89%"}, {"frequency_cm-1": 404, "symmetry": "E1u", "allowed_in": "infrared", "gruneisen_parameter": 1.4, "slope_cm-1_per_GPa": 5.6, "kinetic_energy_and_motion": "Al 83%, Mn 17%"}, {"frequency_cm-1": 407, "symmetry": "E2g", "allowed_in": "Raman", "gruneisen_parameter": 1.43, "slope_cm-1_per_GPa": 5.8, "kinetic_energy_and_motion": "Al 85%"}, {"frequency_cm-1": 424, "symmetry": "A2u", "allowed_in": "infrared", "gruneisen_parameter": 1.47, "slope_cm-1_per_GPa": 6.2, "kinetic_energy_and_motion": "Al 85%"}, {"frequency_cm-1": 430, "symmetry": "B2u", "allowed_in": "neither Raman nor infrared", "gruneisen_parameter": 1.5, "slope_cm-1_per_GPa": 6.4, "kinetic_energy_and_motion": "Al 81%, Mn 19%"}], "bulk_modulus_GPa": 101, "percent_change_of_axes_for_1_percent_of_volume": {"a": 0.29, "c": 0.43}}, "ground_state": {"method": "r²SCAN", "program": "dft", "energy_above_hull_meV_per_atom": 0, "magnetic_order": "antiferromagnetic"}, "notes_on_the_results": {"notes": ["If it's really a metal, free electrons largely hide the infrared lines.", "A separate calculation of its harmonic spectrum, by frozen waves, found no imaginary mode at its own wavevectors."]}, "run_times": {"this_property": ["r²SCAN relaxation in a fixed cell, 5 runs (26 atoms, 7×7×7 k-mesh, spin-polarised): from 37 s (1 step) to 75 s (3 steps) on 16 vCPUs (AMD EPYC), summing to 4.8 min.", "r²SCAN finite-difference Γ-point phonons with their ground state, 3 runs (26 atoms, 7×7×7 k-mesh, spin-polarised): 29 to 33 min each on 16 vCPUs (AMD EPYC), summing to 95 min.", "Together these used 27 vCPU-hours."]}}